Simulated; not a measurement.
{"property": "charge levels of a point defect", "host": "silicon", "formula": "Si", "space_group": "Fd-3m", "defect": "an interstitial Na", "symbol": "Na_i", "method": "The defects' values and the gaps are calculated by DFT, and not measured. The main ones are the hybrid HSE06's, with r²SCAN's beside them where those were obtained. The program is the DFT code, a plane-wave PAW code, at 420 eV, with one mean-value k-point in each supercell. In every functional the cell is held at r²SCAN's lattice, and the host's sites and the distances between them are r²SCAN's. At each charge r²SCAN relaxed many starts in the small cell (sites, bonds made or broken, spins and random moves), and the best of those in the main cell. HSE06 then relaxed the best few at the charges that might be stable, with further starts where a carrier might settle on one atom. In the main cell the lowest states' energies add r²SCAN's change from that k-point to a 2×2×2 mesh. Charged cells have Kumagai and Oba's correction (Phys. Rev. B 89, 195205), by our own code, with the static permittivity. Band edges are the perfect crystal's in the same functional, a hybrid's from a coarse mesh plus r²SCAN's change to a fine one, and they aren't shifted to the measured gap. As a check of the size, r²SCAN's lowest structures were relaxed again in the large cell. There is no spin–orbit coupling, dispersion term or vibrational energy. Each run's spin is collinear and fixed. Open shells with no net spin were tried only on dangling bonds in a covalent crystal, or where some moments had turned over by themselves. Holes on separate anions were mostly tried only with parallel spins, so their net spin is undecided.", "known_error": "Against 60 measured levels of pairs, most of them in Si and none a deep one in an oxide, this method's HSE06 missed by 0.09 eV on average and by at most 0.42, so close levels or spins may be in the wrong order, and 14 of the 60 came out metastable or at or beyond a band's edge. Against 18 measured binding energies HSE06 missed by 0.21 eV on average and by at most 0.74, nearly always binding too strongly. Other functionals' values weren't checked against measurements. Levels in wide-gap oxides and nitrides are probably less sure, since they move with the share of exact exchange. The large cell moved about 95% of r²SCAN's levels and bindings by 0.09 eV or less, though it tends to move a layered host's further. Searching 61 defects again, with three times the random moves, found a lower state in HSE06 for 5 of them, by 0.2 to 0.5 eV, and at 7 of 183 stable charges.", "definitions": "Each charge has the lowest sites, shape and spin that were found for it, so a level may join states on unlike sites. Levels are thermodynamic. Stable charges, structures and unlabelled values are HSE06's. A level at or just beyond an edge is of a localised state, and may lie inside the real gap, above all where HSE06's is too narrow. Another functional's values are for the same charges, from its own valence band, and may lie outside its own gap. They're left out where no such state was obtained in it, or its lowest isn't counted. A state isn't counted if a carrier has over 30% of its weight spread on the far half of the atoms, so shallow, hydrogen-like levels are missing, and such a donor or acceptor shows as charged across the gap. Nor is one in which the host breaks down at an extreme charge, by joining its anions with more holes than the parts bring or by further atoms leaving their sites, though most that have a milder charge's shape do count, as do most pairs with v_O at +2. Such states weren't searched in full. A state's energy is its cell's less the perfect cell's, with its electrons exchanged at the valence band's top and no reservoir for its atoms. Its nearest atoms are in Å from its middle. An atom's moment is the spin in its share of the cell, which can be a neighbour's dangling bond's. A small v is a vacancy.", "notes_with_values_in_HSE06_unless_they_name_another_method": [], "band_gap_eV": {"HSE06": 1.14, "r2SCAN": 0.77}, "stable_charges_in_HSE06": [1], "charge_transition_levels": [], "states": [{"method": "HSE06, with r²SCAN's change to the finer mesh in its energy", "charge": 1, "stable_for_fermi_levels_eV": [0.0, 1.14], "net_spin_μB": 0, "structure": "One Na lies between the sites, with 10 Si at 2.50 to 2.78 Å.", "energy_eV": {"HSE06": -1485.475}, "of_which_Kumagai_Oba_correction_eV": 0.14, "nearest_atoms": ["Na 0.00 0.00 0.00", "Si 1.45 -1.44 -1.45", "Si 1.44 1.45 1.44", "Si -1.44 1.45 -1.45", "Si -1.45 -1.44 1.45", "Si 0.00 -2.78 0.00", "Si 0.00 0.00 -2.78", "Si 2.78 0.00 0.00", "Si 0.00 0.00 2.78", "Si -2.78 0.00 0.00", "Si 0.00 2.78 0.00"]}], "search": {"charges_tried": [-1, 0, 1, 2, 3], "r2SCAN_relaxations_in_the_small_cell": 270, "r2SCAN_relaxations_in_the_main_cell": 9, "HSE06_relaxations": 1}, "host_crystal": {"lattice": "relaxed in r²SCAN", "primitive_cell_Å": ["0.0000 2.7221 -2.7221", "-2.7221 -2.7221 0.0000", "0.0000 2.7221 2.7221"], "atoms_Å": ["Si -2.0415 0.6805 -2.0416", "Si -0.6805 2.0416 2.0416"], "static_permittivity_in_r2SCAN_xx_yy_zz": [11.7, 11.7, 11.7], "supercells": {"small": {"atoms": 64, "nearest_image_Å": 10.9}, "main": {"atoms": 216, "nearest_image_Å": 16.3, "matrix": [[-3, -6, -3], [-3, 0, 3], [-3, 0, -3]], "k_point": [0.23, -0.23, -0.25]}, "large": {"atoms": 512, "nearest_image_Å": 21.8}}}, "run_times": ["search of many r²SCAN relaxations, four at a time, in the small cell, 5 runs (65 atoms): 421 to 732 s each on 16 vCPUs (AMD EPYC).", "r²SCAN relaxation, in the main cell, 10 runs: 70 to 299 s each on 8 vCPUs (AMD EPYC).", "HSE06 band edges, in the primitive cell (2 atoms): 7 s on 32 vCPUs (AMD EPYC).", "r²SCAN band edges, in the primitive cell, 2 runs (2 atoms): 6 to 14 s each on 32 vCPUs (AMD EPYC).", "HSE06 relaxation, in the main cell, 2 runs: 7 s each on one H100.", "r²SCAN single point, in the main cell on 2×2×2 k-points, 5 runs: 87 to 220 s each on 16 vCPUs (AMD EPYC).", "r²SCAN single point, in the main cell: 56 s on 8 vCPUs (AMD EPYC).", "r²SCAN relaxation, in the large cell: 113 s on 32 vCPUs (AMD EPYC).", "r²SCAN relaxation, in the large cell: 7 s on one H100."]}